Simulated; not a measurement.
{"formula": "Bi2WO6", "space_group": "Pca2_1", "property": "point defect", "of": {"defect": "Pb on Bi's site", "site": ["Bi", "4a", 0.0228, 0.0768, 0]}, "method": {"name": "r²SCAN supercell at one k-point, searched from several starting structures in PBEsol, relaxed in VASP, given its energies by single points in our DFT code, corrected for its size, and set against HSE06's band edges", "program": "VASP 6.6.1 for the supercells' structures, with our DFT code for their energies, our DFT code for the band edges and the permittivity, and pydefect 0.10.1 for the correction", "known_error": "Twenty-four acceptors' levels were 0.26 eV from measured ones on average, and mostly too deep; formation energies were 0.5 eV off for Schottky and Frenkel pairs, nearly all in halides, and a like calculation of neutral oxygen vacancies was 0.8 eV off. All those tests but the oxygen vacancies' had VASP's energies for the supercells, and not our DFT code's. The cells weren't relaxed again in our DFT code, which would usually change the energies only slightly. A capture's relaxation and emission peak are more sensitive to that."}, "notes": ["Charges from +1 to −1 were calculated, in a supercell of 144 atoms whose images lie 11.0 Å apart. There, at one mean-value k-point, away from Γ, VASP relaxed nine defect structures with PBEsol, and then, with r²SCAN, the best at each charge that the defect held. A relaxation stops, often at its first step in the second functional, once it is predicted to gain under 4 meV more in the first or 8 meV in the second, and that gain is counted. One that runs out of steps may have up to 50 meV left. The size correction (after Kumagai and Oba) uses a static permittivity of 34 to 49 by axis. Of two sites it is on the one that is lowest at a charge of −1, by 0.01 eV in PBEsol. Its other charges were started only there, and on another site its levels may differ.", "Spin–orbit coupling is left out, and could move a level in the 6p shell of Pb by half an eV or more, though hardly one in its 6s shell.", "Only the nearest neighbours are listed, so longer bonds may be left out. In such a compound of Bi and W, HSE06's gap may be too wide as well as too narrow, and the levels' depths err with it. The edges' error also passes into the formation energies of charged states, and of those with a shallow or localised carrier."], "structure": {"cell": {"a": 5.48, "b": 16.569, "c": 5.5}, "sites": [["Bi", "4a", 0.0228, 0.0768, 0], ["Bi", "4a", 0.0242, 0.5768, 0.4917], ["W", "4a", -0.0042, 0.7503, 0.0297], ["O", "4a", 0.0701, 0.1422, 0.6092], ["O", "4a", 0.0755, 0.643, 0.0977], ["O", "4a", 0.2149, 0.7694, 0.7952], ["O", "4a", 0.2283, 0.2688, 0.8498], ["O", "4a", 0.2356, 1.0003, 0.2863], ["O", "4a", 0.2352, 0.5005, 0.7766]], "relaxed_in": "r²SCAN", "starting_structure": "a measured one from the Crystallography Open Database"}, "values": {"host_band_gap_eV": 3.35, "stable_charges": [1, -1], "transition_levels": [{"charges": "+1/-1", "above_valence_band_eV": 1.16, "below_conduction_band_eV": 2.19}], "formation_energy_with_fermi_level_at_valence_band_top_eV": {"+1": -0.14, "0": 1.18, "-1": 2.18}, "formation_energy_with_fermi_level_in_mid_gap_eV": 0.51, "growth_for_these_energies": {"favours_the_defect": "most", "chemical_potentials_from_elements_at_0_K_eV": {"Pb": -1.4, "Bi": -1.65}, "in_equilibrium_with": ["O₂ gas at 1000 K and 1 bar", "solid Pb₅WO₈ from OQMD", "solid PbWO₄ from the Materials Project"]}, "capture_of_a_carrier": {"charge_before": 0, "captures": "electron", "zero_phonon_line_eV": 2.36, "relaxation_energy_eV": 0.93, "mean_phonon_energy_meV": 56, "huang_rhys_factor": 16.6, "classical_barrier_to_nonradiative_capture_eV": 0.55, "emission_peak_if_radiative_eV": 1.43, "emission_width_at_300_K_eV": 0.6}}, "ground_state": {"method": "r²SCAN", "program": "our DFT code", "energy_above_hull_meV_per_atom": 0, "magnetic_order": "none"}, "notes_on_the_results": {"notes": ["Aligned by the mean electrostatic potential, HSE06's valence-band top lies 0.54 eV below r²SCAN's, and its conduction-band bottom 0.33 eV above r²SCAN's, whose gap is 2.48 eV with the supercell's settings. These values leave out spin–orbit coupling, which narrows the ground state's gap by 0.03 eV. Unless it is said below, a deep level stays put while those edges move, so its depth changes by that edge's shift.", "The formation energies and levels are from single points in our DFT code with r²SCAN, at the same k-point, on the structures that VASP relaxed: the perfect cell's and the defect's at charges of +1, 0 and −1, and also as the trapped hole distorts it. The elements' energies are our DFT code's too, as the chemical potentials are. The structures, the spins, the orbitals that decide which states count and the relaxation that follows a capture are VASP's. So are r²SCAN's own gap and band edges above.", "The level (+1/−1) takes more than one electron at once (negative U), and there the charge 0 lies 0.16 eV higher.", "At a charge of −1, it has 6 O at 2.40 to 2.64 Å, where Bi had 6 O at 2.18 to 2.57 Å. At a charge of +1, it has 6 O at 2.16 to 2.33 Å, where Bi had 6 O at 2.18 to 2.57 Å.", "At a charge of 0 the defect can capture an electron from the conduction-band bottom, which frees 2.36 eV. The atoms then move, by 4.5 amu^½ Å in mass-weighted distance, and give 0.93 eV to phonons, so the emission peaks at 1.43 eV. Of that relaxation, 0.22 eV is the correction for the cell's size, mostly for the ions' polarisation beyond it. The motion and its forces are only those within the cell. By the forces that set off that motion, the phonons' mean energy is 56 meV, and so the Huang–Rhys factor is 17. That makes the band 0.54 eV wide at half its height in the cold, and 0.60 eV at 300 K. The two states' parabolas cross 0.55 eV up, which is the classical barrier to capture without light. Any error in HSE06's gap passes into these energies. This capture is at the level (0/−1), 1.00 eV above the valence-band top and 2.36 eV below the conduction-band bottom. That isn't among the levels above, since the state at a charge of 0 misses being stable by 0.16 eV where it comes nearest. In that state, with one unpaired electron and 65% of the atoms' spin on one Pb and three O, it has 6 O at 2.25 to 2.52 Å, where Bi had 6 O at 2.18 to 2.57 Å. Stiff modes rule the phonons' mean energy, so the Huang–Rhys factor is a lower bound. In our tests in GaN, this method's emission peaks were 0.15 to 0.9 eV too low.", "O₂ is taken as no richer than at 1000 K and 1 bar, and all else is at 0 K. With the Fermi level less than 0.14 eV above the valence-band top, or less than 1.17 eV below the conduction-band bottom, its energy is below zero, so it would form until it had pushed the Fermi level back.", "The remaining notes are on the crystal's structure and ground state.", "Without spin–orbit coupling, a wide gap in r²SCAN of an oxide of Bi is typically within about 10% of the measured edge of absorption."]}, "run_times": {"this_property": ["Our DFT code, r²SCAN single point, 6 runs: from 54 s (36 atoms, 18 k-points) to 4.6 min (144 atoms, 1 k-point, spin-polarised) on 4 vCPUs (Intel Xeon), summing to 13 min.", "Our DFT code, HSE06 single point with band energies (36 atoms, 18 k-points, bands at 1 k-point): 3.6 min on 16 vCPUs (AMD EPYC).", "Our DFT code, r²SCAN single point with band energies, 2 runs (36 atoms, 36 k-points): 41 s (bands at 4 k-points) and 55 s (bands at 14 k-points) on 4 vCPUs.", "Our DFT code, r²SCAN DFPT Γ-point phonons, permittivity and Born charges with their ground state (36 atoms, 32 k-points, further k-points of its own for the field's response): 10 s on one H100 GPU.", "pydefect, finite-size charge corrections, 18 runs: 2 to 7 s each on 4 vCPUs, summing to 53 s.", "Its runs, timed or not, include those on the perfect crystal, and any on an element, but not those behind its hull of competing phases."]}}